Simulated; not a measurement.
{"formula": "SrLa2Pt", "space_group": "R-3m", "property": "optical response and colour of a metal", "method": {"name": "r²SCAN", "program": "dft", "known_error": "In our tests on 21 metals, its reflectance near 633 nm missed the measured one by 4 percentage points in the median, but by 19 to 28 in copper, TiN and AuAl₂, and in an earlier test by 38 in VN."}, "notes": ["The spectrum is that of independent particles, without local fields or spin–orbit coupling. The free electrons' damping isn't calculated, but taken as 0.1 eV. The transitions between bands are smeared by 0.1 eV, and their lifetimes, which would smooth peaks and dips, are left out.", "A reflectance is a flat surface's at normal incidence, and the colour is that of its mirror reflection in daylight. They and ε are means over polarisations. The film is free-standing and has that mean ε, and the sunlight is AM1.5G. The sphere is far smaller than the wavelength, and a value for a range is a mean over photon energy.", "These are the figures of the magnetic order that is given, and can change much with that order. The plasma energy and colour can be far off if the moments are false. r²SCAN misplaces the f levels of La, so the transitions from or to them are unreliable.", "The lowest plasmon is taken as the first energy at which ε₁ rises through zero with an ε₂ under 2, or under 5 if that zero is sharp. The strongest peak of energy loss can lie far higher. Over 8 eV ε₁ often grazes zero, so the plasmon can be many eV wide, and another zero could have counted. Its energy hasn't been tested against measurement."], "caution": "The crystal's structure or ground state is in some doubt; see the notes after the results.", "values": {"unscreened_plasma_energy_of_free_electrons_eV": 2.45, "least_unscreened_plasma_energy_over_polarisations_eV": 2.39, "polarisation_of_plasmon_and_onset": "none, as they are those of the mean ε", "lowest_plasmon_eV": 10.21, "interband_onset_eV": null, "reflectance_percent": {"450 nm": 46, "550 nm": 56, "633 nm": 59, "650 nm": 60}, "permittivity_at_633_nm": {"ε1": -6.5, "ε2": 9.9}, "interband_ε2": {"0.5 eV": 59, "0.75 eV": 48, "1 eV": 38, "1.25 eV": 26, "1.5 eV": 16, "2 eV": 9.6, "3 eV": 3.6, "5 eV": 4.9}, "plasmonic_quality_−ε1/ε2_at_633_nm": 0.65, "colour_CIELAB": {"L*": 80, "a*": -2, "b*": 10, "C*": 10}, "sunlight_absorbed_by_an_opaque_piece_percent": 40, "daylight_through_a_10_nm_film_percent": 45, "width_of_hyperbolic_range_eV": 0.0, "absorption_of_a_small_sphere_in_water_um2_per_um3": {"400 to 700 nm": 43, "700 to 1350 nm": 6.6}, "mean_interband_ε2_from_800_to_2500_nm": 36}, "structure": {"cell": {"a": 4.266, "c": 31.215}, "sites": [["Sr", "3a", 0, 0, 0], ["La", "6c", 0, 0, 0.2177], ["Pt", "3b", 0, 0, 0.5]], "relaxed_in": "r²SCAN", "starting_structure": "a calculated one from the Alexandria database"}, "ground_state": {"method": "r²SCAN", "program": "dft", "energy_above_hull_meV_per_atom": 87, "magnetic_order": "ferromagnetic", "kind_of_order_is_decided_in_this_method": false}, "notes_on_the_results": {"notes": ["The free electrons' plasma energy is 2.45 eV (2.4 across c and 2.6 along c). The mean ε₁ first rises through zero at 3.35 eV, but with an ε₂ of 2.8 that is too damped to count as a plasmon. With such a loss a zero counts only if its width is under a fifth of its energy, and this one's width is 0.98 eV. The lowest zero that is sharp, or has little loss, is the plasmon at 10.21 eV. By axis, the lowest plasmons are: 7.25 eV (a zero at 0.54 eV is too damped) across c and none under 8 eV (a zero at 3.17 eV is too damped) along c.", "Up to 8 eV, the mean ε₂ of the transitions between bands has local peaks of 8.1 at 4.6 eV and 4.0 at 5.9 eV. It is already over 1 at 0.3 eV, the lowest energy that is looked at, so no onset is given. A clear window, in which it stays under 1 just above the plasmon, is looked for only where the plasmon lies under 5 eV.", "At 633 nm, depending on the polarisation, it reflects 62% across c and 53% along c, a contrast of 10 points by the unrounded values.", "Between 0.5 and 5 eV, a small sphere of it in water absorbs with its most prominent peak at 3.04 eV, where its cross-section for each volume is 74 μm² per μm³ and ε is −2.3 + 3.3i for the polarisation that absorbs most. By 5 eV that cross-section has risen further, to 105. The sphere's plasmon needs ε₁ near −3.5 and a small ε₂.", "From 3.18 eV to 3.41 eV, ε₁ is negative for one polarisation and positive for another, and that is the widest of several such stretches. But to count as hyperbolic it has to be larger in size than ε₂ in both, and no such range is 0.05 eV wide. Within that stretch it comes nearest at 3.33 eV, where ε is −0.43 + 2.9i across c and 0.45 + 2.8i along c.", "The remaining notes are on the crystal's structure and ground state.", "The magnetic order is undecided, since a rougher run with opposed spins, which are slight within the atomic spheres, ended near or below parallel spins and wasn't followed up. DFT often gives a metal weak moments that the real one lacks, so this one's may not be real."]}, "run_times": {"this_property": ["r²SCAN single point with independent-particle optics (4 atoms, 1,728 k-points, 104 bands, k·p interpolation between the k-points, spin-polarised): 3.3 min on 16 vCPUs (Intel Xeon)."]}}